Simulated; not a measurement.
{"formula": "RbBeSbTe3", "space_group": "P2_1/m", "property": "Mössbauer parameters", "of": {"nucleus": "121Sb"}, "method": {"name": "r²SCAN+rVV10", "program": "dft", "known_error": "In our tests its isomer shifts missed 16 measured ones by 0.5 mm/s on average, and its quadrupole couplings missed 83 measured ones of various elements, three of them Sb's, by 10% in the median."}, "notes": ["The parameters are for atoms at rest. Velocities are for the γ ray of 37.13 keV. The coupling is eQVzz, for the ground level's tabulated quadrupole moment Q of −543 mb (Stone, IAEA, INDC(NDS)-0833, 2021).", "The isomer shift is against InSb, from the density at the nucleus by a straight line that is fitted to the measured shifts of 16 sites. In our tests that line put InSb itself at +0.47 mm/s, and not at zero. How well it ranks similar crystals hasn't been tested.", "Spin–orbit coupling is left out, which can move the gradients at and beside Sb and Te. In our tests it moved some heavy elements' by next to nothing, and Bi's in Bi₂Se₃ by over half.", "Where the asymmetry is near 1, the signs and Vzz's axis say little.", "The remaining notes are on the crystal's structure and ground state.", "The gap in r²SCAN+rVV10 is typically 20 to 30% too narrow, by our tests.", "With spin–orbit coupling a gap in r²SCAN+rVV10 is usually too narrow, so it needn't be nearer the real one than the gap without."], "values": {"sites": {"Sb": {"isomer_shift_mm_per_s": -6.9, "quadrupole_coupling_mm_per_s": -1.53, "Vzz_1e21_V_per_m2": 3.49, "asymmetry": 0.96, "Vzz_axis": "along c"}}}, "structure": {"cell": {"a": 10.047, "b": 4.257, "c": 10.179, "beta": 108.76}, "sites": [["Rb", "2e", 0.2412, 0.25, 0.1967], ["Be", "2e", 0.6035, 0.25, 0.0763], ["Sb", "2e", 0.1292, 0.25, 0.6656], ["Te", "2e", 0.4684, 0.25, 0.8231], ["Te", "2e", 0.8285, 0.25, 0.5383], ["Te", "2e", 0.8585, 0.25, 0.119]], "relaxed_in": "r²SCAN+rVV10", "starting_structure": "a calculated one from the Alexandria database"}, "ground_state": {"method": "r²SCAN+rVV10", "program": "dft", "energy_above_hull_meV_per_atom": 35, "magnetic_order": "none"}, "notes_on_the_results": {"notes": ["By Löwdin's projections, Sb's valence shell holds 1.95 s and 2.62 p electrons, of which the p orbital along the axis of Vzz holds 0.86 electrons, and the two across it 0.88 each on average. These counts move charge from anions to cations, so they compare only between sites with like neighbours, and to about 0.03 electron. In our tests an imbalance of under 0.2 electron followed the gradient poorly. In a few test crystals an s electron was worth about −19 mm/s of shift, and a p electron +1."]}, "run_times": {"this_property": ["r²SCAN+rVV10 single point with electric field gradients (12 atoms, 100 k-points): 14 s on 16 vCPUs (Intel Xeon).", "r²SCAN+rVV10 single point (12 atoms, 100 k-points): 24 s on 16 vCPUs (Intel Xeon).", "Together these used 10 vCPU-minutes."]}}